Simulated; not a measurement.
{"formula": "LiBaIrF6", "space_group": "P312", "property": "band gap", "method": {"name": "HSE06, without phonons or spin–orbit coupling, but for the values that name the coupling", "program": "dft", "known_error": "We have no test on such crystals, and in our tests on nine compounds of Pd, Pt or Ir without moments, none an oxide, fluoride or chloride, HSE06 missed the measured gap by 0.3 eV on average, either way."}, "notes": ["If this gap lies between the filled and the empty d levels of Ir, excitations within that shell can absorb light far below it.", "HSE06's band edges were sought on its k-mesh, at points where the ground state's bands lie at or near their edges, and where its own levels pointed to a narrower gap. So a place that symmetry doesn't fix is usually taken from those bands, and is only rough.", "The change that spin–orbit coupling makes to the gap is from HSE06 made self-consistent with it.", "Coordinates of k are in the reciprocal axes of the conventional cell."], "values": {"band_gap_eV": 4.7, "gap_type": "direct", "valence_top_at": "near k = (0.32, 0.32, 0.33)", "conduction_bottom_at": "near k = (0.32, 0.32, 0.33)", "least_direct_gap_eV": 4.7, "band_gap_with_spin_orbit_eV": 4.35, "least_direct_gap_with_spin_orbit_eV": 4.35}, "structure": {"cell": {"a": 5.339, "c": 5.643}, "sites": [["Li", "1a", 0, 0, 0], ["Ba", "1d", "1/3", "2/3", 0.5], ["Ir", "1e", "2/3", "1/3", 0], ["F", "6l", 0.3389, 0.0334, 0.8027]], "relaxed_in": "r²SCAN", "starting_structure": "a calculated one from the Alexandria database"}, "ground_state": {"method": "r²SCAN", "program": "dft", "energy_above_hull_meV_per_atom": 72, "band_gap_eV": 3.06, "band_gap_with_spin_orbit_eV": 2.7, "magnetic_order": "none"}, "notes_on_the_results": {"notes": ["The conduction bands are as low at L, to within 0.01 eV."]}, "run_times": {"this_property": ["HSE06 single point with band energies, 2 runs (9 atoms): 17 s (3×3×3 k-mesh, bands at 5 k-points) and 35 s (4×4×4 k-mesh, bands at 4 k-points) on 16 vCPUs (Intel Xeon).", "HSE06+SOC single point with band energies (9 atoms, 3×3×3 k-mesh, bands at 5 k-points): 2.1 min on 16 vCPUs (Intel Xeon).", "Together these used 48 vCPU-minutes."]}}